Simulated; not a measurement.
{"series": "Ions by the loss of I from MI, in the gas", "what_changes": "the central atom, M", "about": "These values are gathered from the members' own records, and the series may have further members that aren't given here. A pair of members is compared in the methods that have both. The methods disagree on it if two put it in opposite orders, each by more than any stated margin, and it's otherwise too close to tell if one is within that margin. Signs are counted likewise. A percentage is null where the mean size is within the margin. Agreement between methods doesn't show that they're right.", "quantities": [{"quantity": "the threshold at 0 K of dissociative attachment, with the electron on what is lost, in eV"}, {"quantity": "the threshold at 0 K of dissociative ionisation, in eV", "methods_and_checks": ["A threshold is the least energy that an electron has to bring for the parts at rest, with no barrier or resonance calculated, and a negative one means that the step gives out energy. Single points in PySCF, in a triple-zeta basis with diffuse functions (quadruple zeta for CCSD(T)), on ωB97X-D3(BJ) structures, with a shared spin–orbit shift and, unless the value is vertical, zero-point energy. A member may never have been made. Each ion has the lowest form that any start reached. Other isomers weren't searched for, and may lie lower. The check that follows covers only the members that are marked as within it. On 16 measured thresholds of dissociative ionisation (of halomethanes, three hydrides and three carbonyls), ωB97M-V is off by a mean of 0.25 eV (2.1%), which passes the limit of 3% that was set beforehand, as do its trends."], "members": [{"member": "e⁻ + LiI → Li⁺ + I + 2 e⁻", "ωB97M-V": 8.84, "PBE0-D3(BJ)": 8.97, "r²SCAN-D4": 8.86, "B2GP-PLYP-D3(BJ)": 8.91, "CCSD(T)": 8.87}, {"member": "e⁻ + BeI → Be⁺ + I + 2 e⁻", "ωB97M-V": 11.16, "PBE0-D3(BJ)": 11.56, "r²SCAN-D4": 11.52, "B2GP-PLYP-D3(BJ)": 11.35, "CCSD(T)": 11.47}, {"member": "e⁻ + MgI → Mg⁺ + I + 2 e⁻", "ωB97M-V": 9.37, "PBE0-D3(BJ)": 9.62, "r²SCAN-D4": 9.6, "B2GP-PLYP-D3(BJ)": 9.53, "CCSD(T)": 9.47}, {"member": "e⁻ + CaI → Ca⁺ + I + 2 e⁻", "ωB97M-V": 8.74, "PBE0-D3(BJ)": 8.97, "r²SCAN-D4": 9.01, "B2GP-PLYP-D3(BJ)": 8.87, "CCSD(T)": 8.78}, {"member": "e⁻ + SrI → Sr⁺ + I + 2 e⁻", "ωB97M-V": 8.46, "PBE0-D3(BJ)": 8.65, "r²SCAN-D4": 8.66, "B2GP-PLYP-D3(BJ)": 8.71, "CCSD(T)": 8.44}, {"member": "e⁻ + BaI → Ba⁺ + I + 2 e⁻", "ωB97M-V": 8.31, "PBE0-D3(BJ)": 8.53, "r²SCAN-D4": 8.55, "B2GP-PLYP-D3(BJ)": 8.63, "CCSD(T)": 8.28}, {"member": "e⁻ + ScI → Sc⁺ + I + 2 e⁻", "note": "The methods disagree on the spin of ScI: the singlet is lower in ωB97M-V, by up to 0.03 eV. The relaxed ScI is taken as the triplet in every method. The spin–orbit shift, which is only rough for a transition metal's ions, is 0.29 eV for this value. Its own record has more doubts.", "ωB97M-V": 9.35, "PBE0-D3(BJ)": 9.65, "r²SCAN-D4": 9.68, "B2GP-PLYP-D3(BJ)": 9.53, "CCSD(T)": 9.41}, {"member": "e⁻ + YI → Y⁺ + I + 2 e⁻", "note": "The methods disagree on the spin of Y⁺: the triplet is lower in PBE0-D3(BJ) and r²SCAN-D4, by up to 0.10 eV. The relaxed Y⁺ is taken as the singlet in every method. The spin–orbit shift, which is only rough for a transition metal's ions, is 0.30 eV for this value. Its own record has more doubts.", "ωB97M-V": 9.72, "PBE0-D3(BJ)": 9.85, "r²SCAN-D4": 9.57, "B2GP-PLYP-D3(BJ)": 9.99, "CCSD(T)": 9.78}, {"member": "e⁻ + LuI → Lu⁺ + I + 2 e⁻", "note": "The spin–orbit shift, which is only rough for a transition metal's ions, is 0.25 eV for this value.", "ωB97M-V": 9.2, "PBE0-D3(BJ)": 9.5, "r²SCAN-D4": 9.72, "B2GP-PLYP-D3(BJ)": 9.37, "CCSD(T)": 9.21}, {"member": "e⁻ + TiI → Ti⁺ + I + 2 e⁻", "note": "ωB97M-V is 0.40 eV from CCSD(T) for this value, so the main value is unsure. The spin–orbit shift, which is only rough for a transition metal's ions, is 0.29 eV for this value.", "ωB97M-V": 9.44, "PBE0-D3(BJ)": 9.76, "r²SCAN-D4": 9.86, "B2GP-PLYP-D3(BJ)": 9.74, "CCSD(T)": 9.84}, {"member": "e⁻ + ZrI → Zr⁺ + I + 2 e⁻", "note": "The spin–orbit shift, which is only rough for a transition metal's ions, is 0.28 eV for this value. The doublet of ZrI lies too close to its quartet to be sure of its spin. Its own record has more doubts.", "ωB97M-V": 9.67, "PBE0-D3(BJ)": 9.95, "r²SCAN-D4": 10.02, "B2GP-PLYP-D3(BJ)": 9.84, "CCSD(T)": 9.65}, {"member": "e⁻ + HfI → Hf⁺ + I + 2 e⁻", "note": "The spin–orbit shift, which is only rough for a transition metal's ions, is 0.39 eV for this value. In the reference determinant of B2GP-PLYP-D3(BJ), HfI is a mixture of spins (⟨S²⟩ is 1.01, against 0.75 for a pure doublet), which makes B2GP-PLYP-D3(BJ) less sure. Its own record has more doubts.", "ωB97M-V": 9.79, "PBE0-D3(BJ)": 10.04, "r²SCAN-D4": 10.04, "B2GP-PLYP-D3(BJ)": 10.06, "CCSD(T)": 9.89}, {"member": "e⁻ + VI → V⁺ + I + 2 e⁻", "note": "The spin–orbit shift, which is only rough for a transition metal's ions, is 0.29 eV for this value.", "ωB97M-V": 9.52, "PBE0-D3(BJ)": 9.79, "r²SCAN-D4": 9.99, "B2GP-PLYP-D3(BJ)": 9.59, "CCSD(T)": 9.65}, {"member": "e⁻ + NbI → Nb⁺ + I + 2 e⁻", "note": "The spin–orbit shift, which is only rough for a transition metal's ions, is 0.25 eV for this value. One determinant may give only part of the spin–orbit lowering of the free Nb⁺, so thresholds that produce it may be too high.", "ωB97M-V": 9.69, "PBE0-D3(BJ)": 10.05, "r²SCAN-D4": 10.24, "B2GP-PLYP-D3(BJ)": 10.02, "CCSD(T)": 9.92}, {"member": "e⁻ + TaI → Ta⁺ + I + 2 e⁻", "note": "The methods disagree on the spin of TaI: the triplet is lower in ωB97M-V, by up to 0.12 eV. The relaxed TaI is taken as the quintet in every method. The spin–orbit shift, which is only rough for a transition metal's ions, is 0.36 eV for this value. Its own record has more doubts.", "ωB97M-V": 9.89, "PBE0-D3(BJ)": 10.19, "r²SCAN-D4": 10.2, "B2GP-PLYP-D3(BJ)": 10.11, "CCSD(T)": 9.92}, {"member": "e⁻ + CrI → Cr⁺ + I + 2 e⁻", "note": "The spin–orbit shift, which is only rough for a transition metal's ions, is 0.28 eV for this value.", "ωB97M-V": 9.41, "PBE0-D3(BJ)": 9.67, "r²SCAN-D4": 9.96, "B2GP-PLYP-D3(BJ)": 9.49, "CCSD(T)": 9.43}, {"member": "e⁻ + MoI → Mo⁺ + I + 2 e⁻", "note": "The spin–orbit shift, which is only rough for a transition metal's ions, is 0.28 eV for this value.", "ωB97M-V": 9.49, "PBE0-D3(BJ)": 9.79, "r²SCAN-D4": 10.02, "B2GP-PLYP-D3(BJ)": 9.71, "CCSD(T)": 9.61}, {"member": "e⁻ + WI → W⁺ + I + 2 e⁻", "note": "The spin–orbit shift, which is only rough for a transition metal's ions, is 0.52 eV for this value.", "ωB97M-V": 10.44, "PBE0-D3(BJ)": 10.72, "r²SCAN-D4": 10.83, "B2GP-PLYP-D3(BJ)": 10.63, "CCSD(T)": 10.46}, {"member": "e⁻ + MnI → Mn⁺ + I + 2 e⁻", "note": "The spin–orbit shift, which is only rough for a transition metal's ions, is 0.29 eV for this value.", "ωB97M-V": 9.53, "PBE0-D3(BJ)": 9.65, "r²SCAN-D4": 9.77, "B2GP-PLYP-D3(BJ)": 9.55, "CCSD(T)": 9.55}, {"member": "e⁻ + ReI → Re⁺ + I + 2 e⁻", "note": "The spin–orbit shift, which is only rough for a transition metal's ions, is 0.23 eV for this value. The quintet of ReI lies too close to its septet to be sure of its spin.", "ωB97M-V": 9.66, "PBE0-D3(BJ)": 9.81, "r²SCAN-D4": 9.89, "B2GP-PLYP-D3(BJ)": 9.8, "CCSD(T)": 9.6}, {"member": "e⁻ + FeI → Fe⁺ + I + 2 e⁻", "note": "The methods disagree on the spin of FeI: the quartet is lower in ωB97M-V, by up to 0.26 eV. The relaxed FeI is taken as the sextet in every method. The methods disagree on the spin of Fe⁺: the quartet is lower in ωB97M-V, by up to 0.13 eV. The relaxed Fe⁺ is taken as the sextet in every method. Its own record has more doubts.", "ωB97M-V": 10.01, "PBE0-D3(BJ)": 10.08, "r²SCAN-D4": 10.32, "B2GP-PLYP-D3(BJ)": 9.91, "CCSD(T)": 9.97}, {"member": "e⁻ + RuI → Ru⁺ + I + 2 e⁻", "note": "The spin–orbit shift, which is only rough for a transition metal's ions, is 0.42 eV for this value. One determinant may give only part of the spin–orbit lowering of the free Ru⁺, so thresholds that produce it may be too high.", "ωB97M-V": 9.6, "PBE0-D3(BJ)": 9.89, "r²SCAN-D4": 10.17, "B2GP-PLYP-D3(BJ)": 9.77, "CCSD(T)": 9.77}, {"member": "e⁻ + OsI → Os⁺ + I + 2 e⁻", "note": "In r²SCAN-D4, OsI slid away from the electronic state that it started in.", "ωB97M-V": 10.86, "PBE0-D3(BJ)": 10.76, "r²SCAN-D4": 11.02, "B2GP-PLYP-D3(BJ)": 10.81, "CCSD(T)": 10.55}, {"member": "e⁻ + CoI → Co⁺ + I + 2 e⁻", "note": "The spin–orbit shift, which is only rough for a transition metal's ions, is 0.33 eV for this value.", "ωB97M-V": 10.18, "PBE0-D3(BJ)": 10.4, "r²SCAN-D4": 10.78, "B2GP-PLYP-D3(BJ)": 10.25, "CCSD(T)": 10.24}, {"member": "e⁻ + RhI → Rh⁺ + I + 2 e⁻", "note": "The spin–orbit shift, which is only rough for a transition metal's ions, is 0.28 eV for this value. One determinant may give only part of the spin–orbit lowering of the free Rh⁺, so thresholds that produce it may be too high.", "ωB97M-V": 9.85, "PBE0-D3(BJ)": 10.19, "r²SCAN-D4": 10.39, "B2GP-PLYP-D3(BJ)": 10.04, "CCSD(T)": 10.01}, {"member": "e⁻ + IrI → Ir⁺ + I + 2 e⁻", "note": "The methods disagree on the spin of Ir⁺: the triplet is lower in ωB97M-V, by up to 0.13 eV. The relaxed Ir⁺ is taken as the quintet in every method. The spin–orbit shift, which is only rough for a transition metal's ions, is 0.26 eV for this value.", "ωB97M-V": 11.44, "PBE0-D3(BJ)": 11.46, "r²SCAN-D4": 11.6, "B2GP-PLYP-D3(BJ)": 11.42, "CCSD(T)": 11.23}, {"member": "e⁻ + NiI → Ni⁺ + I + 2 e⁻", "note": "The spin–orbit shift, which is only rough for a transition metal's ions, is 0.28 eV for this value.", "ωB97M-V": 10.46, "PBE0-D3(BJ)": 10.68, "r²SCAN-D4": 11.09, "B2GP-PLYP-D3(BJ)": 10.56, "CCSD(T)": 10.47}, {"member": "e⁻ + PdI → Pd⁺ + I + 2 e⁻", "note": "The spin–orbit shift, which is only rough for a transition metal's ions, is 0.30 eV for this value.", "ωB97M-V": 10.17, "PBE0-D3(BJ)": 10.48, "r²SCAN-D4": 10.74, "B2GP-PLYP-D3(BJ)": 10.3, "CCSD(T)": 10.27}, {"member": "e⁻ + PtI → Pt⁺ + I + 2 e⁻", "note": "The spin–orbit shift, which is only rough for a transition metal's ions, is 0.32 eV for this value.", "ωB97M-V": 11.17, "PBE0-D3(BJ)": 11.57, "r²SCAN-D4": 11.79, "B2GP-PLYP-D3(BJ)": 11.46, "CCSD(T)": 11.35}, {"member": "e⁻ + CuI → Cu⁺ + I + 2 e⁻", "note": "The spin–orbit shift, which is only rough for a transition metal's ions, is 0.28 eV for this value.", "ωB97M-V": 10.48, "PBE0-D3(BJ)": 10.74, "r²SCAN-D4": 11.12, "B2GP-PLYP-D3(BJ)": 10.59, "CCSD(T)": 10.53}, {"member": "e⁻ + AgI → Ag⁺ + I + 2 e⁻", "note": "The spin–orbit shift, which is only rough for a transition metal's ions, is 0.27 eV for this value.", "ωB97M-V": 9.72, "PBE0-D3(BJ)": 10.02, "r²SCAN-D4": 10.22, "B2GP-PLYP-D3(BJ)": 9.93, "CCSD(T)": 9.91}, {"member": "e⁻ + AuI → Au⁺ + I + 2 e⁻", "note": "The spin–orbit shift, which is only rough for a transition metal's ions, is 0.21 eV for this value.", "ωB97M-V": 11.15, "PBE0-D3(BJ)": 11.62, "r²SCAN-D4": 12.04, "B2GP-PLYP-D3(BJ)": 11.55, "CCSD(T)": 11.47}, {"member": "e⁻ + ZnI → Zn⁺ + I + 2 e⁻", "ωB97M-V": 10.41, "PBE0-D3(BJ)": 10.51, "r²SCAN-D4": 10.72, "B2GP-PLYP-D3(BJ)": 10.37, "CCSD(T)": 10.39}, {"member": "e⁻ + CdI → Cd⁺ + I + 2 e⁻", "ωB97M-V": 9.79, "PBE0-D3(BJ)": 9.9, "r²SCAN-D4": 10.05, "B2GP-PLYP-D3(BJ)": 9.83, "CCSD(T)": 9.82}, {"member": "e⁻ + BI → B⁺ + I + 2 e⁻", "ωB97M-V": 11.6, "PBE0-D3(BJ)": 12.12, "r²SCAN-D4": 12.24, "B2GP-PLYP-D3(BJ)": 11.77, "CCSD(T)": 11.59}, {"member": "e⁻ + AlI → Al⁺ + I + 2 e⁻", "ωB97M-V": 9.35, "PBE0-D3(BJ)": 9.75, "r²SCAN-D4": 9.82, "B2GP-PLYP-D3(BJ)": 9.58, "CCSD(T)": 9.59}, {"member": "e⁻ + GaI → Ga⁺ + I + 2 e⁻", "ωB97M-V": 9.26, "PBE0-D3(BJ)": 9.53, "r²SCAN-D4": 9.68, "B2GP-PLYP-D3(BJ)": 9.46, "CCSD(T)": 9.35}, {"member": "e⁻ + InI → In⁺ + I + 2 e⁻", "ωB97M-V": 8.88, "PBE0-D3(BJ)": 9.06, "r²SCAN-D4": 9.17, "B2GP-PLYP-D3(BJ)": 9.05, "CCSD(T)": 8.89}, {"member": "e⁻ + CI → C⁺ + I + 2 e⁻", "ωB97M-V": 13.86, "PBE0-D3(BJ)": 14.38, "r²SCAN-D4": 14.55, "B2GP-PLYP-D3(BJ)": 13.91, "CCSD(T)": 13.84}, {"member": "e⁻ + SiI → Si⁺ + I + 2 e⁻", "ωB97M-V": 10.88, "PBE0-D3(BJ)": 11.33, "r²SCAN-D4": 11.43, "B2GP-PLYP-D3(BJ)": 11.02, "CCSD(T)": 11.07}, {"member": "e⁻ + GeI → Ge⁺ + I + 2 e⁻", "ωB97M-V": 10.43, "PBE0-D3(BJ)": 10.8, "r²SCAN-D4": 10.98, "B2GP-PLYP-D3(BJ)": 10.63, "CCSD(T)": 10.57}, {"member": "e⁻ + SnI → Sn⁺ + I + 2 e⁻", "ωB97M-V": 9.7, "PBE0-D3(BJ)": 9.99, "r²SCAN-D4": 10.11, "B2GP-PLYP-D3(BJ)": 9.89, "CCSD(T)": 9.8}, {"member": "e⁻ + NI → N⁺ + I + 2 e⁻", "ωB97M-V": 16.08, "PBE0-D3(BJ)": 16.53, "r²SCAN-D4": 16.69, "B2GP-PLYP-D3(BJ)": 16.02, "CCSD(T)": 16.03}, {"member": "e⁻ + PI → P⁺ + I + 2 e⁻", "ωB97M-V": 12.38, "PBE0-D3(BJ)": 12.85, "r²SCAN-D4": 12.96, "B2GP-PLYP-D3(BJ)": 12.47, "CCSD(T)": 12.5}, {"member": "e⁻ + AsI → As⁺ + I + 2 e⁻", "note": "One determinant may give only part of the spin–orbit lowering of the free As⁺, so thresholds that produce it may be too high.", "ωB97M-V": 11.61, "PBE0-D3(BJ)": 12.04, "r²SCAN-D4": 12.23, "B2GP-PLYP-D3(BJ)": 11.75, "CCSD(T)": 11.71}, {"member": "e⁻ + SbI → Sb⁺ + I + 2 e⁻", "note": "One determinant may give only part of the spin–orbit lowering of the free Sb⁺, so thresholds that produce it may be too high.", "ωB97M-V": 10.59, "PBE0-D3(BJ)": 10.92, "r²SCAN-D4": 11.06, "B2GP-PLYP-D3(BJ)": 10.7, "CCSD(T)": 10.61}, {"member": "e⁻ + BiI → Bi⁺ + I + 2 e⁻", "note": "One determinant may give only part of the spin–orbit lowering of the free Bi⁺, so thresholds that produce it may be too high.", "ωB97M-V": 9.28, "PBE0-D3(BJ)": 9.59, "r²SCAN-D4": 9.68, "B2GP-PLYP-D3(BJ)": 9.4, "CCSD(T)": 9.23}, {"member": "e⁻ + IO → O⁺ + I + 2 e⁻", "ωB97M-V": 15.94, "PBE0-D3(BJ)": 16.12, "r²SCAN-D4": 16.18, "B2GP-PLYP-D3(BJ)": 15.68, "CCSD(T)": 15.73}, {"member": "e⁻ + SI → S⁺ + I + 2 e⁻", "ωB97M-V": 12.54, "PBE0-D3(BJ)": 12.74, "r²SCAN-D4": 12.74, "B2GP-PLYP-D3(BJ)": 12.36, "CCSD(T)": 12.35}, {"member": "e⁻ + SeI → Se⁺ + I + 2 e⁻", "ωB97M-V": 11.58, "PBE0-D3(BJ)": 11.85, "r²SCAN-D4": 11.93, "B2GP-PLYP-D3(BJ)": 11.56, "CCSD(T)": 11.47}, {"member": "e⁻ + TeI → Te⁺ + I + 2 e⁻", "ωB97M-V": 10.69, "PBE0-D3(BJ)": 10.92, "r²SCAN-D4": 10.92, "B2GP-PLYP-D3(BJ)": 10.67, "CCSD(T)": 10.55}], "agreement": {"margin": 0.05, "all methods": {"on_each_member's_sign": {"agree": 51, "disagree": 0}, "on_each_pair's_order": {"agree": 1127, "disagree": 72, "too_close_to_tell": 76}}, "PBE0-D3(BJ) against ωB97M-V": {"on_each_member's_sign": {"agree": 51, "disagree": 0}, "on_each_pair's_order": {"agree": 1188, "disagree": 15, "too_close_to_tell": 72}, "mean_difference": 0.273, "mean_absolute_difference_as_percent_of_the_mean_size": 2.7, "mean_absolute_difference_in_changes_between_members_as_percent_of_their_mean_size": 9.1}, "r²SCAN-D4 against ωB97M-V": {"on_each_member's_sign": {"agree": 51, "disagree": 0}, "on_each_pair's_order": {"agree": 1160, "disagree": 45, "too_close_to_tell": 70}, "mean_difference": 0.408, "mean_absolute_difference_as_percent_of_the_mean_size": 4.0, "mean_absolute_difference_in_changes_between_members_as_percent_of_their_mean_size": 13.9}, "B2GP-PLYP-D3(BJ) against ωB97M-V": {"on_each_member's_sign": {"agree": 51, "disagree": 0}, "on_each_pair's_order": {"agree": 1194, "disagree": 14, "too_close_to_tell": 67}, "mean_difference": 0.128, "mean_absolute_difference_as_percent_of_the_mean_size": 1.5, "mean_absolute_difference_in_changes_between_members_as_percent_of_their_mean_size": 9.2}, "CCSD(T) against ωB97M-V": {"on_each_member's_sign": {"agree": 51, "disagree": 0}, "on_each_pair's_order": {"agree": 1181, "disagree": 17, "too_close_to_tell": 77}, "mean_difference": 0.0484, "mean_absolute_difference_as_percent_of_the_mean_size": 1.0, "mean_absolute_difference_in_changes_between_members_as_percent_of_their_mean_size": 9.6}}}, {"quantity": "the threshold at 0 K of dissociative attachment, with the electron on what remains, in eV"}]}